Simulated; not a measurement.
{"formula": "Cs2ZnGe3Se8", "space_group": "P2_12_12_1", "property": "the gap and the moments in a hybrid functional", "method": {"name": "a hybrid functional, starting from the crystal as relaxed in r²SCAN+rVV10", "program": "dft", "settings": {"hybrid": "r2SCANh"}, "run_in": "r²SCANh", "as_run": ["The DFT code calculated the crystal as relaxed in r²SCAN+rVV10, with no atom moved, in r²SCANh, which has 10% exact exchange at every range, with the rest of exchange and correlation from r²SCAN."], "in_general": "Bands and any moments are made self-consistent in the hybrid from the ground state's magnetic order, with atoms held and without spin–orbit coupling. The less a crystal screens, the more exact exchange it needs. In our tests against 125 nonmagnetic solids' measured gaps, HSE06 was mostly nearer where PBE0 gave under 5 eV, which averaged 0.5 too wide. PBE0 was nearer above. Beyond 6.5 eV both fell short. The DFT code gives the levels and the moments, and our own scripts find the band edges among them."}, "notes": ["The DFT code calculated the crystal as relaxed in r²SCAN+rVV10, with no atom moved, in r²SCANh, which has 10% exact exchange at every range, with the rest of exchange and correlation from r²SCAN."], "values": {"band_gap_by_r²SCANh_in_eV": 2.31}, "structure": {"cell": {"a": 7.578, "b": 12.493, "c": 17.674}, "sites": [["Cs", "4a", 0.2462, 0.1837, 0.3488], ["Cs", "4a", 0.2475, 0.1213, 0.9472], ["Zn", "4a", 0.0094, 0.9985, 0.6522], ["Ge", "4a", 0.009, 0.5196, 0.3474], ["Ge", "4a", 0.2368, 0.5519, 0.6782], ["Ge", "4a", 0.2373, 0.5622, 0.017], ["Se", "4a", 0.0037, 0.8947, 0.0478], ["Se", "4a", 0.0062, 0.902, 0.2612], ["Se", "4a", 0.0157, 0.115, 0.7647], ["Se", "4a", 0.0201, 0.1176, 0.5406], ["Se", "4a", 0.2374, 0.3662, 0.6422], ["Se", "4a", 0.2406, 0.1282, 0.1505], ["Se", "4a", 0.2402, 0.374, 0.8444], ["Se", "4a", 0.2401, 0.3766, 0.0521]], "relaxed_in": "r²SCAN+rVV10", "starting_structure": "a measured one from the Crystallography Open Database"}, "notes_on_the_results": {"notes": ["Band gap (r²SCANh): 2.31 eV, direct, at a point near k = (0, 0.17, 0). r²SCAN+rVV10's own gap is 1.71 eV, and direct. Here k is in the reciprocal axes of the conventional cell."]}, "run_times": {"this_calculation": ["r²SCANh single point with band energies (56 atoms, 4 k-points, bands at 3 k-points): 4.8 min on 32 vCPUs (Intel Xeon)."]}}